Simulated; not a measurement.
{"property": "adsorption energy", "adsorbate": "acetone", "adsorbate_name": "acetone", "adsorbate_formula": "C3H6O", "surface": "amorphous SiO₂ with 4.1 OH per nm²", "series": ["Adsorption of aldehydes and ketones on amorphous SiO₂ with 4.1 OH per nm², changing the groups on the carbonyl", "Adsorption of acetone on hydroxylated amorphous oxides, changing the oxide", "Adsorption of acetone on hydroxylated SiO₂, changing its form and face", "Adsorption of acetone on the metals, nitrides and oxides that meet in selective deposition, changing the surface", "Adsorption of acetone on amorphous SiO₂, changing how the surface is ended"], "definition": "The energy of the slab with one adsorbate, less those of the relaxed clean slab and the free adsorbate, so that a negative one means binding. It has no zero-point, thermal or spin–orbit term.", "method": "Plane-wave PAW DFT, with a dipole correction and Gaussian smearing of 0.01 eV, extrapolated to none. r²SCAN+rVV10 relaxed the slabs at a cutoff of 570 eV with the Γ point. rev-vdW-DF2, RPBE-D3, HSE06-D3 and ωB97M-V are self-consistent single points on those structures, at 510 eV (570 for ωB97M-V). D3 is the dftd3 library's, with zero damping for RPBE and Becke–Johnson damping for HSE06. The free adsorbate is in a box, at Γ, relaxed from a conformer that the learned potential OrbMol chose. The DFT code's cutoffs are the middle of a smooth edge, and its single points have its search for lower electronic states. The slab's runs have no spin, and that with the adsorbate was tested for a magnetic state.", "slab": "The slab was cut from a glass that the learned potential PET-MAD-S 1.6 quenched from the melt, and that r²SCAN+rVV10 relaxed to zero stress. Its lower part is held, and the cut bonds there are capped with H or OH. That potential chose which silanols to condense, and annealed the top, and r²SCAN+rVV10 then chose among several forms. Its cell has 60 O, 29 Si and 12 H, and one adsorbate on one side, which is 0.69 per nm².", "search": "The learned potential PET-MAD with D3 and another learned potential proposed poses from 240 starts and 48 further moves. DFT took a few steps in 13 trials, and went on to relax 4. The search was for the whole molecule, and didn't look for its reactions, whose products may lie much lower. Starts were put in contact, so a barrier may lie between the gas and a structure here.", "known_errors": "Against 14 measured energies of small molecules on hydroxylated silica, r²SCAN+rVV10 failed our check. It missed them by 0.51 eV on average (95% of their mean), mostly binding too strongly, and changes between like cases by 0.30 eV (326%). The other methods' errors in the energies were 83% in rev-vdW-DF2, 78% in RPBE-D3, 101% in HSE06-D3 and 93% in ωB97M-V. All but one of those cases set a powder against the best site of a small patch of glass, which has deep hollows and strained Si. They leave out additions across a Si–O bond, by a rule made after the first results. On quartz, the one crystal, r²SCAN+rVV10's error was 5%. In 76 adsorptions of molecules on silicon and, less often, its oxide and nitride, mostly weak ones, the mean differences from our values corrected to CCSD(T) were 8% (0.05 eV) for r²SCAN+rVV10, 10% for rev-vdW-DF2, 12% for ωB97M-V, 15% for RPBE-D3 and 17% for HSE06-D3. In 70 random cases, two searches that were at least as thorough as this one differed by over 0.05 eV in five (by up to 1.2 eV, or about 50%), and in a sixth only one of them found a minimum with the molecule whole. So a lower structure is missed in a few per cent or more. In 25 cases, 1.3 to 2 times the area moved the energy by 0.02 eV on average (1%), and 0.19 at most. In 27 cases on nine crystalline faces, a slab half as thick again moved it by 0.01 eV on average (1%) and 0.08 at most, but on rutile TiO₂(110) the thickness moved it by up to 0.3 eV (12%). ", "notes": ["This is one patch of 1.5 nm² of one glass, whose sites differ from each other and from other patches'. It has strained small rings, and hollows about 5 Å deep.", "The energies here count from a higher, metastable form."], "adsorption_energy_eV": {"r²SCAN+rVV10": -1.17, "rev-vdW-DF2": -1.14, "RPBE-D3": -1.11, "HSE06-D3": -1.21, "ωB97M-V": -1.14}, "agreement": "The 5 functionals agree on the sign. They span 0.10 eV, or 9% of r²SCAN+rVV10's value.", "lower_product_from_another_start": {"about": "So in r²SCAN+rVV10 the whole adsorbate is at best metastable. The barrier to this wasn't calculated and may be high, and other products may lie lower.", "binding": "Its O is bonded to 1 Si of the surface; 1 of its C is bonded to 1 O of the surface. It has gone into one of the slab's bonds. Within the slab 1 Si–O bond opened.", "energy_from_the_same_zero_eV": {"r²SCAN+rVV10": -1.3, "rev-vdW-DF2": -1.12, "RPBE-D3": -0.91, "HSE06-D3": -1.29, "ωB97M-V": -1.32}}, "log10_of_the_desorption_rate_per_s": {"about": "Only an estimate, which takes the binding energy for the barrier. Its prefactor of 1e16 per second is assumed, and could be off by two or three powers of ten. Each 0.1 eV of error in the energy is about another, and r²SCAN+rVV10 mostly binds too strongly, so the true rate is probably higher, and may lie outside the range. A reaction may come first.", "150 °C": {"r²SCAN+rVV10": 2, "range_over_the_functionals": [2, 3]}, "300 °C": {"r²SCAN+rVV10": 6, "range_over_the_functionals": [5, 6]}}, "in_r²SCAN+rVV10": {"geometry": {"about": "A bond here is a distance within 0.4 Å of the sum of two covalent radii, or 0.3 Å with H.", "binding": "No atom of it is within bonding distance of the surface. It accepts 2 hydrogen bonds.", "hydrogen_bonds_ang": [{"surface O–H···O": 1.71}, {"surface O–H···O": 1.83}], "height_of_its_lowest_C_over_the_outermost_O_ang": -0.42, "its_most_changed_bonds_free_and_adsorbed_ang": {"C–O": [[1.21, 1.231]], "C–C": [[1.509, 1.491], [1.509, 1.493]]}, "largest_move_in_the_slab_but_for_H_ang": {"O": 0.12}, "shortest_distance_to_its_periodic_images_ang": 7.79}, "parts_of_the_energy_eV": {"straining_the_slab": 0.22, "straining_the_adsorbate": 0.02, "joining_the_two_in_those_shapes": -1.41}, "rVV10's_term_within_the_whole_eV": -0.27, "bader_charges_e": {"net_on_the_adsorbate's_atoms": 0.07, "at_its_closest_bonds_before_and_after": {"surface H (which had bonds to 1 O)": [0.62, 0.66], "adsorbate O (which had bonds to 1 C)": [-1.19, -1.22]}}, "dipole_of_the_free_adsorbate_debye": 3.07, "shift_of_the_vacuum_level_on_adsorption_eV": 0.07, "other_relaxed_structures": [{"binding": "No atom of it is within bonding distance of the surface. It accepts 1 hydrogen bond.", "energy_from_the_same_zero_eV": -0.99}], "structure": {"about": "In Å, from the slab's nearest atom, with z along the outward normal.", "cell_ang": [[12.048, 0.0, 0.0], [-0.184, 12.041, 0.0], [0.0, 0.0, 32.0]], "adsorbate": ["C 2.99 -2.69 -0.07", "C 2.25 -1.40 -0.02", "C 3.05 -0.14 0.01", "O 1.02 -1.37 -0.01", "H 3.71 -2.68 -0.90", "H 3.59 -2.80 0.84", "H 2.31 -3.53 -0.17", "H 3.84 -0.21 0.76", "H 2.43 0.73 0.20", "H 3.55 -0.02 -0.95"], "nearest_atoms_of_the_slab": ["H 0.00 0.00 0.00", "H 0.00 -2.89 0.02", "O -0.69 0.71 0.00", "O 1.93 -0.01 -3.17", "O -0.48 -3.73 -0.08", "O 3.18 -5.01 -2.56", "O 2.20 2.60 -2.12", "O 6.48 -3.85 -0.88", "O 2.18 -2.67 -3.59", "O 0.40 3.15 -0.39", "Si 1.41 1.54 -3.09", "O -1.10 -2.73 -2.43", "O 4.99 -5.93 -0.88", "Si -0.61 1.99 -0.97", "Si 2.24 -4.31 -3.68", "Si 3.79 -6.35 -1.87", "Si 1.40 3.87 -1.45", "O 2.71 -7.13 -0.94", "Si -1.48 -3.86 -1.33", "O -0.10 1.55 -2.48", "Si 6.38 -5.34 -1.44", "O 0.75 -4.84 -3.44"]}}, "orbital_levels_from_the_vacuum_eV": {"about": "A thin slab's edges differ from a thick crystal's, and may be those of either face. An empty level within 1.2 eV of the vacuum is left out.", "r²SCAN+rVV10": {"clean_slab_over_the_whole_zone": {"highest_filled": -8.15, "lowest_empty": -1.94}, "free_adsorbate": {"highest_filled": -5.9, "lowest_empty": -1.28}, "with_the_adsorbate_on_the_mesh": {"highest_filled": -7.78, "lowest_empty": -2.79, "shares_of_those_on_the_adsorbate": [0.86, 0.96]}}, "HSE06": {"clean_slab_over_the_whole_zone": {"highest_filled": -9.09, "lowest_empty": -1.75}, "free_adsorbate": {"highest_filled": -6.85}, "with_the_adsorbate_on_the_mesh": {"highest_filled": -8.65, "lowest_empty": -2.29, "shares_of_those_on_the_adsorbate": [0.86, 0.96]}}}, "runs_below": "They are those on the slab with its adsorbate, and any that ran out of memory. The references' had like inputs, and are left out with their warnings. The first steps were stopped after six on purpose, which the DFT code can call a failure.", "run_times": ["relaxations with a learned potential, and not DFT (111 atoms): 76 s on one shared H100.", "search for poses with the learned potential PET-MAD-S 1.6.0 and D3 (111 atoms): 1,463 s on 16 vCPUs (AMD EPYC).", "r²SCAN+rVV10 first steps from several poses in the DFT code, 4 runs (111 atoms): 161 to 349 s each on 8 vCPUs (AMD EPYC).", "r²SCAN+rVV10 relaxation, 3 runs (111 atoms): 124 to 220 s each on 8 vCPUs (AMD EPYC).", "r²SCAN+rVV10 single point, 3 runs (111 atoms): 109 to 191 s each on 8 vCPUs (AMD EPYC).", "rev-vdW-DF2 and RPBE single points, 2 runs (111 atoms): 36 to 40 s each on 8 vCPUs (AMD EPYC).", "HSE06 single point, 2 runs (111 atoms): 13 to 14 s each on one H200.", "ωB97M-V single point, 2 runs (111 atoms): 20 to 24 s each on one H200."]}